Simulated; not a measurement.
{"formula": "YPt2Zn3", "space_group": "Immm", "property": "Bader charges", "method": {"name": "r²SCAN, with Bader's analysis of the density", "program": "our DFT code", "known_error": "In our tests on over 100 crystals, our DFT code's and VASP's mean charges of an element differed by 0.01 e in the median, and by about 0.3 e at most, in perchlorates, where our DFT code's match a calculation with all the electrons."}, "notes": ["Sites are numbered by element in the order of the structure's list, and are given only where an element's atoms differ by 0.05 e or more.", "A Bader charge is not an oxidation state: in a salt it's usually smaller, and in an alloy it also counts how the atoms share the space.", "Our own script averages the atoms' charges, and gives any maximum of the density on a bond between two like atoms of a non-metal or metalloid to those atoms.", "Electrons between the atoms, as in an electride, count as an atom's unless the density has a maximum there.", "The values leave out spin–orbit coupling."], "structure": {"cell": {"a": 3.811, "b": 8.515, "c": 13.131}, "sites": [["Y", "4i", 0, 0, 0.363], ["Pt", "4g", 0, 0.3383, 0], ["Pt", "4j", 0.5, 0, 0.1871], ["Zn", "4h", 0, 0.3561, 0.5], ["Zn", "8l", 0, 0.2068, 0.1741]], "relaxed_in": "r²SCAN", "starting_structure": "a calculated one from the Alexandria database"}, "values": {"mean_charges_e": {"Y": 1.79, "Pt": -1.34, "Zn": 0.3}, "charges_of_unlike_sites_e": {"Pt1": -1.42, "Pt2": -1.26, "Zn1": 0.43, "Zn2": 0.23}, "mean_basin_volumes_Å3": {"Y": 14.3, "Pt": 24.3, "Zn": 14.5}}, "ground_state": {"method": "r²SCAN", "program": "our DFT code", "energy_above_hull_meV_per_atom": 108, "magnetic_order": "none"}, "notes_on_the_results": {"notes": ["The remaining notes are on the crystal's structure and ground state.", "The crystal lies 108 meV per atom above another structure of this formula, one from OQMD in space group P6/mmm."]}, "run_times": {"this_property": ["Our DFT code, r²SCAN single point with Bader charges (12 atoms, 432 k-points): 26 s on 16 vCPUs (Intel Xeon)."]}}